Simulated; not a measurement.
{"formula": "Ti5Ru6Zn", "space_group": "Immm", "property": "orbital make-up of the electronic states", "method": {"name": "r²SCAN, with Löwdin's projections of the states", "program": "our DFT code", "known_error": "In our tests on 61 crystals, our DFT code and VASP agreed within 0.05 eV on a centre and 1 point on a share nine times in ten, but another choice of orbitals often changes a share by 10 to 60% of itself, and typically moves a centre by 0.1 eV, or by 0.3 for an early metal's d and 0.7 for a metal's p."}, "notes": ["Our DFT code projects the states on free atoms' orbitals, made orthogonal by Löwdin's method, and our own script averages over energy, so counts and shares are approximate.", "A shell's centre is the mean energy of the middle 80% of its filled states, over all its element's atoms, and its marks are the means around their 10% and 90% points. Its count includes its share of the bonds, so a formally empty shell has one too.", "In our tests against measurement (in arXiv:1505.05245 and arXiv:2007.11150), r²SCAN put the d states of Zn and Cd 1.6 to 3.2 eV too high.", "Energies are from the Fermi level, and states are counted down to −12 eV, or −17 for Ti 3d and Zn 3d. A shell may have gaps between its marks, so its centre is a mean and needn't be a level. Weight in a distant band can pull a mark far out, and the centre too.", "Densities of states are of both spins, and are converged to about 5%, except beside narrow peaks and in dips. Those at the Fermi level are averaged over about 0.1 eV, so beside a steep edge they take in its tail.", "The rest of the states lies in shells that aren't named, such as most elements' outer s, or in no orbital, as between the atoms. Most metals' empty p shells aren't projected on, so their neighbours' counts and shares take in part of that weight."], "structure": {"cell": {"a": 4.316, "b": 6.129, "c": 12.885}, "sites": [["Ti", "2a", 0, 0, 0], ["Ti", "4i", 0, 0, 0.3412], ["Ti", "4j", 0.5, 0, 0.1686], ["Ru", "4h", 0, 0.2575, 0.5], ["Ru", "8l", 0, 0.2474, 0.1686], ["Zn", "2d", 0.5, 0, 0.5]], "relaxed_in": "r²SCAN", "starting_structure": "a guess, made by putting other elements into another crystal's structure, and relaxing or resizing it with learned potentials"}, "values": {"filled_shells": {"Ti 3d": {"electrons_per_atom": 2.8, "centre_eV": -2.35, "lower_mark_eV": -4.1, "upper_mark_eV": -0.6}, "Ru 4d": {"electrons_per_atom": 7.5, "centre_eV": -2.46, "lower_mark_eV": -4.1, "upper_mark_eV": -0.8}, "Zn 3d": {"electrons_per_atom": 9.9, "centre_eV": -6.77, "lower_mark_eV": -6.8, "upper_mark_eV": -6.2}}, "states_at_the_fermi_level_per_eV_per_atom": 0.49, "mean_states_per_eV_per_atom_in_ranges_from_the_fermi_level": {"−1.5 to 0 eV": 0.96, "−0.3 to 0 eV": 0.62, "0 to 0.3 eV": 0.34, "0 to 1.5 eV": 0.41}, "shares_at_the_fermi_level_percent": {"Ru 4d": 38, "Ti 3d": 35, "Zn 3d": 1, "the rest": 26}, "states_at_the_fermi_level_per_eV_per_atom_of_its_element": {"Ti 3d": 0.42, "Ru 4d": 0.37, "Zn 3d": 0.04}}, "ground_state": {"method": "r²SCAN", "program": "our DFT code", "energy_above_hull_meV_per_atom": 0, "magnetic_order": "none"}, "notes_on_the_results": {"notes": ["Within 1.5 eV of the Fermi level the density of states, per eV and atom and averaged over about 0.1 eV, is highest (1.97) at the upper end of that range. Within 1.5 eV of the Fermi level it is lowest (0.13) at +0.65 eV."]}, "run_times": {"this_property": ["Our DFT code, r²SCAN single point with density of states (12 atoms, 9×9×9 k-mesh, 16×16×16 k-mesh for the density of states): 60 s on 16 vCPUs (AMD EPYC)."]}}